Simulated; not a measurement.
{"step": "AlH(CH3)F* → AlHF* + CH3*", "face": "IrAl(110)", "about": "Part of a network of reactions for the thermal atomic layer deposition of IrAl on itself. The slab was cut from the crystal at rev-vdW-DF2's lattice (a = 3.006 Å), and is 6.5 Å thick, with its lowest 50% of atoms held and Al and Ir outermost. In rev-vdW-DF2 it had the lowest surface energy, by only 1 to 3%, of 8 endings of 5 low-index faces that aren't polar, each in its smallest cell, at chemical potentials midway between those of the film's equilibria with its two neighbouring solids. In rev-vdW-DF2's tests of this slab with Cl, CO and an adatom, a finer k-mesh than the energies' moved an energy of adsorption by up to 0.04 eV (2.2%), a wider cell (where the site was the same) by 0.02 eV (1.0%), and more held layers by 0.08 eV (4.1%), where the percentages are of those energies' mean size.", "method": "Plane-wave PAW DFT in our DFT code. rev-vdW-DF2 made the structures and vibrations, from starts that learned potentials proposed, and r²SCAN+rVV10, optB88-vdW and RPBE are single points on those structures. optB88-vdW is close kin to rev-vdW-DF2, so their agreement shows little, and RPBE has no dispersion, so it binds large fragments too weakly. A star marks what is adsorbed. Each fragment is alone in its cell on a clean face, where a film that grows is crowded and rough. Energies are electronic, with no zero-point energy unless they say so. The slab is Al32Ir32, with its lowest 32 atoms held, in a cell of 1.02 nm² by 25 Å, with a dipole correction. Its k-mesh is 2×2 shifted for structures and 3×3 for energies, which are extrapolated from a Gaussian smearing of 0.2 eV. Each energy had a search for lower electronic states. rev-vdW-DF2's also tested for a magnet, and the other methods have spin only where it found one. Wavenumbers are with the slab held still, so by the reduced mass the stretch of a bond to one of its atoms is too low, by up to about half where that atom is much the lighter. Reactants and products are each at their lowest found, and apart, from runs that aren't among those timed here. Free molecules and solids were relaxed in rev-vdW-DF2 too, in cells and meshes of their own, and each method has one cutoff for them and the slab. Atoms count as bonded within 1.22 times the sum of their covalent radii plus 0.1 Å, and hollows of different stacking aren't told apart.", "search": "The learned potential PET-MAD began 18 scans and 40 guesses with the bonds half made, and refined the lowest, which it also tried at 24 other places. Another learned potential climbed from 32 copies of the lowest tops. A second search began from a low pose of AlH(CH3)F* that DFT had relaxed, and DFT also tried pulling that apart. DFT tried 4 of the lowest paths, and a lower one may exist. Moves between sites and conformers are taken to be faster than the step. One calculator jumped between all these structures, which is the likely cause of any warning on its trajectory's energy.", "known_errors": ["Against 15 barriers of small molecules on Ru, Rh, Ir and NiAl, derived from measurements (three are those of functionals that match molecular beams, one of them RPBE), the mean absolute error was 0.41 eV (46% of the mean size) in rev-vdW-DF2, 0.50 (55%) in r²SCAN+rVV10, 0.35 (39%) in optB88-vdW and 0.16 (18%) in RPBE. On average rev-vdW-DF2 put the 7 from the gas 0.56 eV (77%) too low, the 5 splittings on the surface 0.29 eV (31%) too low and the 3 recombinations 0.28 eV (22%) too high. In rev-vdW-DF2, 29 differences between them of over 0.2 eV (0.87 on average) were 58% off, and 86% had the right sign. So rev-vdW-DF2 missed our pass mark (0.2 eV and 25%, with differences under 50% off and 85% right in sign). RPBE met it. Trends between faces are barely tested. No measured case had a halogen, a precursor or a large ligand, or was on Mo or a silicide.", "In all 26 whole reactions that were checked against tabulated enthalpies (of metal halides, carbonyls and RuO₄), all four methods put the way from the gaseous precursor to the film too far uphill, by a mean 1.6 to 1.9 eV a molecule (47% to 57% of the mean size). Their spread doesn't show this error, and how it's shared among the steps is unknown.", "A random 162 steps were searched again on PET-MAD alone, about three times as hard and from another seed. In rev-vdW-DF2 its top was over 0.1 eV lower (about 14% of a typical barrier) in 24, and that much higher in 11. Only 10 of the lower ones were converged saddles that lead to the products, and those were at most 0.5 eV lower.", "As a test of the program alone, VASP made r²SCAN+rVV10 single points on the same structures for 1099 steps of smaller fragments without spin. Its barriers differed from our DFT code's by a mean 0.004 eV (0.6% of their mean size), and by at most 0.03."], "outcome": "The top is a saddle that was converged on DFT's forces, with a negative curvature along its mode. DFT relaxations from its two sides gave the structures before and after it. Those could stop at 0.05 eV/Å, so either may be a shelf and no true minimum.", "top_above_the_reactants_eV": {"rev-vdW-DF2": 0.95, "r²SCAN+rVV10": 0.92, "optB88-vdW": 1.03, "RPBE": 1.08, "range": "0.16 eV, 16% of their mean size (0.11 eV without RPBE)"}, "top_above_the_free_molecule_eV": {"rev-vdW-DF2": -2.2, "r²SCAN+rVV10": -2.7, "optB88-vdW": -2.07, "RPBE": -1.43, "range": "1.27 eV, 60% of their mean size (0.63 eV without RPBE)", "signs": "agree"}, "reaction_energy_eV": {"rev-vdW-DF2": 0.26, "r²SCAN+rVV10": 0.24, "optB88-vdW": 0.36, "RPBE": 0.28, "range": "0.12 eV, 42% of their mean size (0.12 eV without RPBE)", "signs": "agree"}, "rates": {"about": "By transition-state theory, at kT/h over the highest in free energy of the top and the two sides, with no tunnelling, diffusion or count of equivalent paths. Where two fragments meet, a constant is per site, and is to be multiplied by both coverages. The adsorbate's atoms vibrate harmonically on a rigid slab, with imaginary modes and those under 50 cm⁻¹ raised to that, which understates the entropy of what is loosely bound.", "°C": [200, 300, 400], "forward": {"rev-vdW-DF2_zero_point_change_to_the_top_eV": -0.04, "rev-vdW-DF2_prefactor_over_the_top_at_300_°C_per_s": "2.4e+12", "log10_rate_constant_per_s": {"rev-vdW-DF2": [2.6, 4.3, 5.5], "r²SCAN+rVV10": [3.0, 4.6, 5.8], "optB88-vdW": [1.8, 3.7, 5.0], "RPBE": [1.3, 3.2, 4.6], "range": [1.7, 1.4, 1.2], "range_without_RPBE": [1.2, 0.9, 0.8]}}, "backward": {"rev-vdW-DF2_zero_point_change_to_the_top_eV": -0.04, "rev-vdW-DF2_prefactor_over_the_top_at_300_°C_per_s": "3.3e+11", "log10_rate_constant_per_s": {"rev-vdW-DF2": [4.5, 5.7, 6.6], "r²SCAN+rVV10": [4.7, 5.9, 6.8], "optB88-vdW": [4.8, 6.0, 6.8], "RPBE": [3.4, 4.8, 5.8], "range": [1.4, 1.2, 1.0], "range_without_RPBE": [0.3, 0.3, 0.2]}}, "from_the_gas": {"about": "Of an ideal gas that is trapped at every collision, and then either leaves or takes this step, on 15 sites a nm².", "collisions_per_site_and_s_at_10_Pa": [10000.0, 9300.0, 8600.0], "log10_chance_per_collision": {"rev-vdW-DF2": [0.0, 0.0, 0.0], "r²SCAN+rVV10": [0.0, 0.0, 0.0], "optB88-vdW": [0.0, 0.0, 0.0], "RPBE": [0.0, 0.0, 0.0], "range": [0.0, 0.0, 0.0], "range_without_RPBE": [0.0, 0.0, 0.0]}}}, "in_rev-vdW-DF2": {"apart": {"AlH(CH3)F*": "Al to 2 Al and 2 Ir; F to 1 Al; H to 1 Ir", "AlHF*": "Al to 2 Al and 2 Ir; H to 1 Ir", "CH3*": "C to 1 Ir"}, "along_the_path": {"before": {"eV_against_the_top_on_the_structures_mesh": -1.0, "parting_Al1–C2_Å": 1.95, "bonded": "Al to 2 Al and 2 Ir; F to 1 Al; H to 1 Ir"}, "top": {"eV_against_the_top_on_the_structures_mesh": 0.0, "parting_Al1–C2_Å": 2.68, "bonded": "Al to 2 Al and 2 Ir; C to 1 Al; H to 1 Ir"}, "after": {"eV_against_the_top_on_the_structures_mesh": -0.72, "parting_Al1–C2_Å": 4.28, "bonded": "Al to 2 Al and 2 Ir; C to 1 Ir; H to 1 Ir"}}, "at_the_top": {"bonds_to_the_slab_Å": {"Al1–Ir(s)": [2.4, 2.52], "Al1–Al(s)": [2.7, 3.01], "C2–Al(s)": [2.1], "H7–Ir(s)": [1.64]}, "own_bonds_Å": {"C2–H3": 1.12, "C2–H4": 1.1, "C2–H5": 1.11, "Al1–F6": 1.66}, "bader_charge_e": 0.39, "bader_charges_e": {"Al1": 2.15, "C2": -0.71, "H3": 0.01, "H4": 0.03, "H5": 0.01, "F6": -0.87, "H7": -0.22}, "work_function_eV": {"clean": 5.22, "with_it": 5.33}, "d_band_centre_of_the_bonded_atoms_when_clean_eV": -1.69, "largest_move_of_a_slab_atom_Å": 0.18, "wavenumbers_cm-1": "185i 77 103 141 192 217 226 271 319 371 512 612 654 830 1192 1343 1363 1958 2725 2899 2995", "structure_Å": "Al1 0.00 0.00 1.79; C2 2.42 -1.14 2.04; H3 3.54 -1.12 2.02; H4 2.16 -2.10 2.52; H5 2.18 -0.31 2.74; F6 -0.17 0.20 3.43; H7 1.33 1.56 1.45; Al(s) 1.72 -1.15 0.06; Al(s) -1.87 1.45 -0.07; Ir(s) 0.78 1.49 -0.09; Ir(s) -0.93 -1.03 -0.17"}}, "notes": ["No barrier was sought between the gas and its adsorbed state."], "doubts": ["Some of these results are doubtful; see the notes after them."], "notes_on_the_results": {"doubts": ["AlH(CH3)F* is 1.16 eV higher in rev-vdW-DF2 in the lowest pose found with no bond past the usual limit.", "AlHF* is 0.62 eV higher in rev-vdW-DF2 in the lowest pose found with no bond past the usual limit."]}, "run_times": ["a search for a fragment's poses with the learned potential PET-MAD (71 atoms): 293 s on 16 vCPUs (AMD EPYC).", "a search for a step's saddles with the learned potential PET-MAD, 2 runs (71 atoms): 575 to 1,088 s each on 16 vCPUs (AMD EPYC).", "rev-vdW-DF2 search for a saddle and its ends in our DFT code, with the learned potential PET-MAD choosing the steps, 3 runs (71 atoms): 358 to 776 s each on 16 vCPUs (AMD EPYC, Intel Xeon).", "rev-vdW-DF2 relaxation of a slab in our DFT code (64 atoms): 18 s on 16 vCPUs (AMD EPYC).", "rev-vdW-DF2 single point on a slab in our DFT code, with a search for lower electronic states, 3 runs (64 to 71 atoms): 13 to 221 s each on 16 vCPUs (AMD EPYC).", "r²SCAN+rVV10 single point on a slab in our DFT code, with a search for lower electronic states, 2 runs (64 to 71 atoms): 79 to 141 s each on 16 vCPUs (AMD EPYC, Intel Xeon).", "optB88-vdW single point on a slab in our DFT code, with a search for lower electronic states, 2 runs (64 to 71 atoms): 30 to 44 s each on 16 vCPUs (AMD EPYC).", "RPBE single point on a slab in our DFT code, with a search for lower electronic states, 2 runs (64 to 71 atoms): 19 to 32 s each on 16 vCPUs (AMD EPYC).", "searches for saddles and their ends with a learned potential, and not DFT (71 atoms): 25 s on one shared H100.", "rev-vdW-DF2 force constants of an adsorbate by finite differences in our DFT code, 2 runs (71 atoms): 398 to 499 s each on 16 vCPUs (Intel Xeon)."]}